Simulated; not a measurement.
{"property": "energy of a planar fault in a random alloy", "host": "GaAs", "host_structure": "zinc-blende", "alloy": "GaAs(1−x)Bi(x) at x = 0.083", "fault": "intrinsic stacking fault on (1 1 1)", "series": ["The intrinsic stacking fault on (1 1 1) in zinc-blende GaAs(1−x)Bi(x)", "The intrinsic stacking fault on (1 1 1) in zinc-blende GaAs with a guest on a twelfth of the sites of As"], "definition": "The energy is the excess over the same cell before it slips, for each unit of area. It's the mean over six planes, each slipped in turn in its three directions, with no atoms changing places, and so with no segregation. The alloy is taken as random, in the host's structure, and needn't be stable so.", "method": "r²SCAN, with plane waves and PAW, in a leaning periodic cell of 144 atoms with no vacuum, and one fault in its 20 Å. The cell is a special quasirandom one of our own making, with as many guests in each plane, annealed so that their pairs, and the changes in those on slipping, are near a random alloy's. Its volume and atoms were relaxed. After each slip the atoms and the cell's height relaxed again. The plane waves faded out smoothly about a cutoff of 390 eV, with Gaussian smearing of 0.02 eV, and energies are taken to zero width. It was relaxed on 2×2×1 k-points, and its energy is on 3×3×1. The DFT code's search for lower electronic states ran on each final structure, and included magnetic ones. HSE06 and PBEsol repeated every slip as single points on r²SCAN's structures, at 300 and 300 eV. The structures were scaled by 0.999 for PBEsol, which brings the pure host to that functional's own volume. HSE06 took the coarser mesh, and its energies add r²SCAN's change from that to the finer one. There is no spin–orbit coupling, and no vibration or temperature. r²SCAN took 3 such cells, from different seeds, and the energy is their mean. The other methods took the first alone, and add r²SCAN's change from that to the mean. The details below are the first's.", "known_errors": "The changes from the pure host missed their check against six measured alloys, of Cu, Ag, Ni and Ge. All fell, as measured, but five fell too far, and the median error was 91% (19 mJ/m²). In Cu that can take the energy below zero, where the measured ones stay positive. The one semiconductor was GeSi, whose measured change is within its own error. Real alloys needn't be random. Denser k-meshes moved three metallic alloys' energies by about 2 mJ/m² or less, which is up to a third of a small one. Six pure metals in this short cell were within 3 mJ/m² of their own records, which is 16% for Ag. Dilute cells from different seeds can be alike, and then understate the error.", "fault_energy_mJ_per_m2": {"r2SCAN": 51.8, "HSE06": 44.5, "PBEsol": 47.4}, "agreement": "The methods agree on the sign. They span 7.3, or 15% of their mean size.", "by_cell_r2SCAN_mJ_per_m2": [52.0, 52.1, 51.4], "by_slip_mJ_per_m2": {"r2SCAN": [54.4, 55.2, 46.8, 53.1, 51.5, 55.9, 48.5, 54.4, 51.3, 50.2, 50.1, 52.4, 46.1, 52.2, 52.2, 53.4, 56.1, 52.4], "HSE06": [47.0, 47.8, 39.4, 45.7, 44.0, 48.6, 41.2, 47.0, 44.0, 43.0, 42.9, 45.0, 39.0, 44.8, 44.9, 46.0, 48.6, 44.8], "PBEsol": [49.8, 50.9, 42.7, 48.6, 46.7, 51.1, 44.2, 50.0, 47.0, 45.9, 46.0, 48.0, 42.1, 47.7, 48.0, 48.7, 51.5, 47.8]}, "standard_deviation_of_single_slips_r2SCAN_mJ_per_m2": 2.9, "at_the_fault_r2SCAN": {"on_the_coarser_mesh_mJ_per_m2": 52.1, "expansion_along_the_normal_ang": 0.033, "bonds_across_a_plane": {"As–Ga": {"count": 33.0, "mean_ang": 2.465}, "Bi–Ga": {"count": 3.0, "mean_ang": 2.664}}}, "before_the_slip_r2SCAN": {"a_ang": 5.723, "a_over_the_host's": 1.0096, "bonds_in_the_cell": {"As–Ga": {"count": 264.0, "mean_ang": 2.463}, "Bi–Ga": {"count": 24.0, "mean_ang": 2.657}}, "mean_bader_charges_e": {"Ga": 0.73, "As": -0.76, "Bi": -0.36}, "cell_ang": [[12.139, -7.009, 0.0], [0.0, 14.017, 0.0], [0.0, 0.0, 19.824]], "atoms_ang": ["Ga 2.055 1.201 0.410", "Ga 4.018 4.686 0.415", "Ga 6.095 1.192 0.442", "Ga 7.944 4.773 0.481", "Ga 10.124 0.985 0.478", "Ga 0.167 11.773 0.266", "Ga 1.996 8.135 0.413", "Ga 4.095 -2.300 0.387", "Ga 6.060 8.187 0.386", "Ga 8.089 -2.360 0.406", "Ga 10.100 -5.845 0.444", "Ga 0.004 4.634 0.418", "As 2.058 1.208 2.894", "As 4.042 4.671 2.888", "As 6.083 1.192 2.894", "As 8.012 4.698 2.938", "As 10.091 1.087 2.937", "Bi 0.013 11.693 2.916", "As 2.012 8.097 2.857", "As 4.097 -2.302 2.849", "As 6.078 8.168 2.849", "As 8.095 -2.339 2.880", "As 10.094 -5.797 2.896", "As -0.002 4.656 2.894", "Ga 4.067 2.360 3.721", "Ga 6.012 5.859 3.747", "Ga 8.093 2.341 3.724", "Ga 9.960 5.939 3.769", "Ga -0.001 9.171 3.769", "Ga 2.177 -1.079 3.797", "Ga 4.025 9.341 3.522", "Ga 6.103 -1.143 3.676", "Ga 8.081 -4.656 3.689", "Ga 10.108 -1.224 3.747", "Ga 0.008 2.331 3.721", "Ga 2.032 5.793 3.715", "As 4.054 2.332 6.196", "As 6.078 5.803 6.219", "As 8.091 2.336 6.189", "As 10.082 5.876 6.217", "As -0.049 9.317 6.229", "As 2.026 -1.103 6.251", "Bi 4.029 9.331 6.171", "As 6.090 -1.091 6.134", "As 8.172 -4.688 6.151", "As 10.127 -1.180 6.211", "As 0.006 2.341 6.192", "As 2.012 5.787 6.184", "Ga -0.024 0.033 7.021", "Ga 2.024 3.478 7.011", "Ga 4.061 0.012 7.056", "Ga 6.077 3.477 7.024", "Ga 8.107 0.007 6.994", "Ga 10.080 3.530 6.978", "Ga 0.022 6.979 7.029", "Ga 1.876 10.602 7.078", "Ga 4.042 6.830 7.096", "Ga 6.241 -3.404 6.873", "Ga 8.068 7.017 7.056", "Ga 10.147 -3.500 7.026", "As -0.015 0.006 9.495", "As 2.023 3.512 9.480", "As 4.025 0.049 9.515", "As 6.061 3.493 9.501", "As 8.099 0.023 9.460", "As 10.096 3.531 9.435", "As 0.026 6.987 9.478", "As 1.942 10.532 9.536", "As 4.020 6.927 9.549", "Bi 6.103 -3.500 9.514", "As 8.108 6.967 9.521", "As 10.166 -3.501 9.504", "Ga 1.995 1.208 10.295", "Ga 4.032 4.619 10.361", "Ga 6.071 1.168 10.325", "Ga 8.084 4.639 10.321", "Ga 10.134 1.192 10.139", "Ga -0.066 11.689 10.324", "Ga 2.022 8.177 10.321", "Ga 3.913 -2.257 10.351", "Ga 6.066 8.000 10.387", "Ga 8.259 -2.246 10.413", "Ga 10.113 -5.833 10.326", "Ga 0.027 4.668 10.330", "As 2.013 1.200 12.757", "As 4.043 4.656 12.827", "As 6.005 1.163 12.790", "As 8.060 4.707 12.799", "Bi 10.117 1.172 12.800", "As -0.013 11.717 12.779", "As 2.083 8.166 12.790", "As 4.048 -2.333 12.797", "As 6.074 8.145 12.838", "As 8.108 -2.357 12.863", "As 10.113 -5.829 12.790", "As 0.028 4.637 12.807", "Ga 4.014 2.331 13.637", "Ga 6.050 5.838 13.655", "Ga 7.921 2.408 13.655", "Ga 10.100 5.866 13.610", "Ga 0.169 9.420 13.659", "Ga 2.022 -1.133 13.472", "Ga 4.074 9.342 13.613", "Ga 6.071 -1.159 13.632", "Ga 8.089 -4.698 13.630", "Ga 10.142 -1.324 13.726", "Ga 0.001 2.320 13.618", "Ga 2.028 5.833 13.639", "As 4.070 2.381 16.113", "As 6.064 5.831 16.121", "As 8.037 2.335 16.092", "As 10.065 5.873 16.067", "As 0.031 9.302 16.102", "Bi 2.021 -1.164 16.124", "As 4.090 9.295 16.088", "As 6.116 -1.166 16.110", "As 8.094 -4.676 16.108", "As 10.123 -1.197 16.166", "As -0.028 2.392 16.091", "As 2.028 5.835 16.110", "Ga -0.147 0.112 16.964", "Ga 2.021 3.502 16.935", "Ga 4.196 0.096 16.987", "Ga 6.072 3.535 16.968", "Ga 8.118 0.002 16.931", "Ga 10.103 3.499 16.733", "Ga -0.003 6.975 16.927", "Ga 2.067 10.339 16.989", "Ga 4.056 6.983 16.933", "Ga 6.078 -3.507 16.930", "Ga 8.059 7.009 16.924", "Ga 10.097 -3.507 16.967", "As 0.007 0.094 19.407", "As 2.025 3.512 19.408", "As 4.089 0.040 19.435", "As 6.022 3.520 19.433", "As 8.075 -0.037 19.413", "Bi 10.094 3.488 19.385", "As 0.011 6.945 19.398", "As 2.119 10.469 19.423", "As 4.039 7.010 19.406", "As 6.079 -3.505 19.400", "As 8.073 7.048 19.398", "As 10.114 -3.525 19.432"]}, "run_times": ["r²SCAN relaxation of the perfect crystal, in the DFT code (2 atoms): 9 s on 8 vCPUs (AMD EPYC).", "r²SCAN relaxation and single point of the perfect alloy, in the DFT code, 3 runs (144 atoms): 518 to 836 s each on 16 vCPUs (AMD EPYC).", "r²SCAN relaxation and single point of the alloy, slipped on one plane, in the DFT code, 54 runs (144 atoms): 400 to 784 s each on 16 vCPUs (AMD EPYC).", "HSE06 single points on r²SCAN's structures, in the DFT code (144 atoms): 249 s on one H100.", "PBEsol search for the perfect crystal's volume, in the DFT code (2 atoms): 3 s on 8 vCPUs (AMD EPYC).", "PBEsol single points on r²SCAN's structures, in the DFT code, 19 runs (144 atoms): 130 to 213 s each on 16 vCPUs (AMD EPYC)."]}